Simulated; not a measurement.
{"formula": "BiTaO4", "space_group": "Pnna", "property": "phonon spectrum", "method": {"name": "harmonic phonons by finite displacements in r²SCAN", "program": "The DFT code for the forces and phonopy 4.13 for the interpolation, with our own scripts for the force constants and sums", "known_error": "In our tests of r²SCAN on insulators without moments, the highest optical frequency at Γ, without any longitudinal shift, was typically 1.3% from the measured one (91 crystals) and the entropy at 298 K 1.2% (62), with nine in ten within about 6 and 4%, but one soft polar mode was 30% too low."}, "notes": ["The force constants are from frozen waves at 12 distinct wavevectors, on a superlattice that is at least 11 Å across.", "The LO–TO splitting is from Born charges and ε∞ found by perturbation theory with r²SCAN.", "The sums over the modes are given whether or not the crystal survives to each temperature, and leave out anharmonicity and thermal expansion.", "An instability between the calculated wavevectors could be missed, as could a weak one to a uniform strain.", "The Debye temperature is that of a Debye spectrum with the same mean frequency, and can lie far from the usual one, which rests on the sound waves.", "The dispersion's lines are in the reciprocal axes of the conventional cell, and run from Γ up to the wave that doubles the primitive cell. A point with * is interpolated, which is least sure for the lowest branches, and can make a real mode imaginary. At ζ = 0 the longitudinal modes have their shift for that direction.", "Wavevectors q are in the reciprocal axes of the conventional cell.", "The vibrations are calculated without spin–orbit coupling, which can shift them with such heavy atoms.", "The remaining notes are on the crystal's structure and ground state.", "With spin–orbit coupling a gap in r²SCAN is usually too narrow, so it needn't be nearer the real one than the gap without."], "values": {"has_imaginary_modes": false, "highest_frequency_cm-1": 902, "optical_frequencies_at_gamma_cm-1": [29, 40, 63, 64, 74, 78, 84, 94, 96, 97, 100, 101, 103, 136, 143, 146, 151, 153, 157, 158, 186, 189, 195, 201, 205, 209, 219, 229, 239, 241, 243, 244, 268, 276, 286, 307, 312, 315, 318, 340, 347, 349, 382, 402, 402, 411, 413, 423, 428, 429, 437, 449, 509, 523, 528, 535, 587, 590, 599, 617, 624, 628, 673, 675, 728, 744, 749, 901, 902], "frequencies_at_zone_boundary_cm-1": {"q = (0, 1/2, 0)": [24, 24, 28, 28, 58, 58, 65, 65, 79, 79, 92, 92, 101, 101, 119, 119, 142, 142, 166, 166, 167, 167, 172, 172, 182, 182, 206, 206, 216, 216, 230, 230, 240, 240, 258, 258, 302, 302, 313, 313, 320, 320, 347, 347, 397, 397, 402, 402, 419, 419, 425, 425, 432, 432, 479, 479, 528, 528, 588, 588, 612, 612, 625, 625, 669, 669, 729, 729, 746, 746, 902, 902], "q = (1/2, 0, 1/2)": [42, 42, 60, 60, 63, 63, 70, 70, 84, 84, 90, 90, 112, 112, 131, 131, 140, 140, 156, 156, 174, 174, 183, 183, 190, 190, 197, 197, 231, 231, 255, 255, 280, 280, 293, 293, 311, 311, 320, 320, 331, 331, 334, 334, 356, 356, 382, 382, 399, 399, 410, 410, 444, 444, 463, 463, 511, 511, 561, 561, 580, 580, 597, 597, 678, 678, 678, 678, 859, 859, 861, 861], "q = (1/2, 0, 0)": [42, 42, 65, 65, 74, 74, 90, 90, 94, 94, 112, 112, 125, 125, 138, 138, 152, 152, 161, 161, 168, 168, 173, 173, 205, 205, 209, 209, 212, 212, 227, 227, 251, 251, 255, 255, 298, 298, 330, 330, 340, 340, 348, 348, 359, 359, 372, 372, 407, 407, 420, 420, 457, 457, 503, 503, 528, 528, 579, 579, 615, 615, 642, 642, 666, 666, 672, 672, 849, 849, 859, 859], "q = (0, 1/2, 1/2)": [43, 43, 62, 62, 62, 62, 94, 94, 96, 96, 104, 104, 112, 112, 115, 115, 122, 122, 147, 147, 192, 192, 192, 192, 201, 201, 208, 208, 221, 221, 234, 234, 237, 237, 257, 257, 293, 293, 308, 308, 318, 318, 334, 334, 372, 372, 400, 400, 400, 400, 425, 425, 445, 445, 454, 454, 531, 531, 587, 587, 612, 612, 631, 631, 667, 667, 686, 686, 852, 852, 853, 853], "q = (1/2, 1/2, 1/2)": [46, 46, 54, 54, 59, 59, 82, 82, 90, 90, 90, 90, 110, 110, 132, 132, 137, 137, 145, 145, 167, 167, 190, 190, 192, 192, 205, 205, 229, 229, 250, 250, 284, 284, 287, 287, 314, 314, 326, 326, 327, 327, 331, 331, 360, 360, 373, 373, 406, 406, 407, 407, 434, 434, 458, 458, 514, 514, 568, 568, 589, 589, 602, 602, 653, 653, 692, 692, 860, 860, 860, 860], "q = (0, 0, 1/2)": [52, 52, 59, 59, 65, 65, 71, 71, 96, 96, 106, 106, 116, 116, 118, 118, 133, 133, 134, 134, 192, 192, 197, 197, 199, 199, 216, 216, 217, 217, 230, 230, 231, 231, 266, 266, 292, 292, 309, 309, 311, 311, 353, 353, 379, 379, 382, 382, 398, 398, 431, 431, 441, 441, 466, 466, 522, 522, 584, 584, 615, 615, 632, 632, 667, 667, 686, 686, 847, 847, 859, 859], "q = (1/2, 1/2, 0)": [62, 62, 62, 62, 71, 71, 71, 71, 115, 115, 115, 115, 123, 123, 123, 123, 158, 158, 158, 158, 167, 167, 167, 167, 206, 206, 206, 206, 220, 220, 220, 220, 255, 255, 255, 255, 311, 311, 311, 311, 351, 351, 351, 351, 361, 361, 361, 361, 414, 414, 414, 414, 477, 477, 477, 477, 554, 554, 554, 554, 630, 630, 630, 630, 670, 670, 670, 670, 854, 854, 854, 854]}, "dispersion_cm-1": {"(ζ, 0, 0)": {"ζ = 0": [0, 0, 0, 29, 40, 63, 64, 75, 78, 84, 94, 96, 97, 100, 101, 103, 142, 143, 146, 151, 153, 157, 171, 186, 189, 195, 201, 205, 209, 219, 229, 241, 243, 244, 264, 268, 276, 286, 312, 315, 318, 340, 347, 349, 382, 385, 402, 402, 411, 423, 428, 429, 437, 449, 486, 509, 523, 528, 535, 590, 599, 617, 624, 628, 673, 675, 718, 744, 749, 761, 901, 902], "ζ = 1/4*": [28, 35, 49, 54, 60, 69, 83, 87, 90, 96, 99, 105, 106, 113, 122, 130, 131, 143, 146, 147, 161, 175, 176, 181, 187, 196, 198, 200, 219, 225, 229, 238, 238, 261, 275, 285, 286, 293, 295, 321, 326, 329, 334, 346, 366, 388, 390, 394, 410, 416, 420, 422, 445, 458, 494, 508, 525, 529, 560, 578, 591, 618, 640, 643, 661, 666, 701, 714, 775, 807, 888, 895], "ζ = 1/2": [42, 42, 65, 65, 74, 74, 90, 90, 94, 94, 112, 112, 125, 125, 138, 138, 152, 152, 161, 161, 168, 168, 173, 173, 205, 205, 209, 209, 212, 212, 227, 227, 251, 251, 255, 255, 298, 298, 330, 330, 340, 340, 348, 348, 359, 359, 372, 372, 407, 407, 420, 420, 457, 457, 503, 503, 528, 528, 579, 579, 615, 615, 642, 642, 666, 666, 672, 672, 849, 849, 859, 859]}, "(0, ζ, 0)": {"ζ = 0": [0, 0, 0, 36, 40, 63, 64, 75, 78, 84, 94, 96, 100, 101, 101, 136, 143, 146, 151, 153, 157, 158, 175, 186, 189, 200, 201, 205, 209, 219, 229, 239, 241, 243, 244, 268, 286, 307, 312, 315, 318, 337, 340, 349, 382, 402, 402, 411, 413, 421, 423, 428, 429, 437, 449, 509, 523, 535, 587, 590, 599, 617, 624, 628, 663, 675, 728, 729, 744, 749, 901, 902], "ζ = 1/4*": [13, 15, 29, 36, 37, 63, 69, 71, 71, 89, 93, 94, 101, 101, 103, 134, 139, 144, 153, 157, 163, 164, 174, 184, 187, 187, 203, 208, 212, 218, 229, 237, 239, 240, 249, 265, 292, 310, 311, 313, 316, 331, 343, 349, 388, 402, 402, 406, 416, 420, 423, 427, 429, 435, 458, 500, 524, 533, 587, 589, 603, 620, 620, 628, 665, 673, 728, 729, 744, 748, 901, 902], "ζ = 1/2": [24, 24, 28, 28, 58, 58, 65, 65, 79, 79, 92, 92, 101, 101, 119, 119, 142, 142, 166, 166, 167, 167, 172, 172, 182, 182, 206, 206, 216, 216, 230, 230, 240, 240, 258, 258, 302, 302, 313, 313, 320, 320, 347, 347, 397, 397, 402, 402, 419, 419, 425, 425, 432, 432, 479, 479, 528, 528, 588, 588, 612, 612, 625, 625, 669, 669, 729, 729, 746, 746, 902, 902]}, "(0, 0, ζ)": {"ζ = 0": [0, 0, 0, 29, 40, 63, 64, 75, 78, 84, 95, 96, 97, 100, 101, 103, 136, 143, 146, 151, 153, 158, 169, 186, 195, 201, 205, 209, 219, 229, 239, 241, 243, 244, 247, 268, 276, 294, 307, 312, 315, 318, 347, 349, 382, 386, 402, 402, 411, 413, 423, 428, 429, 437, 454, 509, 528, 535, 587, 590, 599, 617, 623, 628, 673, 675, 728, 744, 749, 766, 901, 902], "ζ = 1/4": [31, 42, 53, 55, 59, 63, 72, 76, 83, 87, 88, 101, 107, 109, 111, 115, 117, 137, 141, 141, 172, 179, 189, 189, 200, 205, 207, 207, 215, 232, 235, 238, 242, 255, 258, 269, 284, 284, 286, 305, 308, 328, 353, 357, 373, 382, 388, 390, 395, 415, 427, 435, 436, 437, 456, 495, 524, 526, 579, 592, 595, 621, 625, 642, 660, 672, 708, 715, 780, 812, 888, 890], "ζ = 1/2": [52, 52, 59, 59, 65, 65, 71, 71, 96, 96, 106, 106, 116, 116, 118, 118, 133, 133, 134, 134, 192, 192, 197, 197, 199, 199, 216, 216, 217, 217, 230, 230, 231, 231, 266, 266, 292, 292, 309, 309, 311, 311, 353, 353, 379, 379, 382, 382, 398, 398, 431, 431, 441, 441, 466, 466, 522, 522, 584, 584, 615, 615, 632, 632, 667, 667, 686, 686, 847, 847, 859, 859]}}, "density_of_states": {"bin_width_cm-1": 50, "percent_of_modes": [3, 12, 12, 9, 9, 7, 8, 6, 8, 3, 3, 4, 5, 5, 1, 1, 2, 3, 0]}, "mean_frequency_cm-1": 330, "mean_frequency_by_element_cm-1": {"Bi": 109, "Ta": 178, "O": 423}, "debye_temperature_of_the_mean_frequency_K": 633, "widest_gap_cm-1": 0, "zero_point_energy_meV_per_atom": 61.3, "vibrational_free_energy_meV_per_atom": {"50 K": 61, "100 K": 58, "200 K": 46, "298 K": 26, "600 K": -72, "1000 K": -259}, "vibrational_entropy_J_per_K_mol_atoms": {"50 K": 2.5, "100 K": 7.2, "200 K": 16.1, "298 K": 23.2, "600 K": 38.4, "1000 K": 50.6}, "isochoric_heat_capacity_J_per_K_mol_atoms": {"50 K": 4.4, "100 K": 9.5, "200 K": 16.2, "298 K": 19.6, "600 K": 23.2, "1000 K": 24.3}, "isochoric_specific_heat_at_298_K_J_per_g_K": 0.259, "mean_on_site_force_constant_N_per_m": {"Bi": 221, "Ta": 482, "O": 209}, "rms_displacement_along_one_axis_at_298_K_Å": {"Bi": 0.083, "Ta": 0.063, "O": 0.094}, "rms_displacement_along_one_axis_at_0_K_Å": {"Bi": 0.032, "Ta": 0.027, "O": 0.059}, "rms_displacement_by_axis_at_298_K_Å": {"Bi": {"a": 0.082, "b": 0.09, "c": 0.075}, "Ta": {"a": 0.059, "b": 0.064, "c": 0.064}, "O": {"a": 0.088, "b": 0.091, "c": 0.102}}}, "measured": ["Measured on BiTaO4 (phase not stated): heat capacity 119.3 J/(mol K) (298.15 K).", "Measured on BiTaO4 (phase not stated): standard entropy 149.1 J/(mol K) (298.15 K, low-temperature heat capacity)."], "structure": {"cell": {"a": 5.66, "b": 11.801, "c": 4.985}, "sites": [["Bi", "4c", 0.25, 0, 0.2209], ["Ta", "4d", 0.6361, 0.25, 0.25], ["O", "8e", 0.0849, 0.0977, 0.9123], ["O", "8e", 0.1435, 0.6959, 0.0058]], "relaxed_in": "r²SCAN", "starting_structure": "a measured one from the Crystallography Open Database"}, "ground_state": {"method": "r²SCAN", "program": "dft", "energy_above_hull_meV_per_atom": 0, "magnetic_order": "none"}, "notes_on_the_results": {"notes": ["The optical frequencies at Γ are without the shift of the longitudinal modes, which takes none above the highest.", "The zone's boundary is listed only where a wave doubles the cell. The softest mode there has 49% of its kinetic energy on Bi, 32% on Ta and 18% on O, and moves the atoms mostly along a. O moves furthest.", "The spectrum has no gap wider than 6 cm⁻¹.", "The remaining notes are on the crystal's structure and ground state.", "Without spin–orbit coupling, a wide gap in r²SCAN of an oxide of Bi is typically within about 10% of the measured edge of absorption."]}, "run_times": {"this_property": ["r²SCAN single point, 21 runs (24 atoms, 32 k-points): 25 to 33 s each on 4 vCPUs (AMD EPYC), summing to 11 min.", "r²SCAN single point, 104 runs: from 19 s (48 atoms, 16 k-points) to 92 s (96 atoms, 8 k-points) on 16 vCPUs, summing to 72 min.", "r²SCAN DFPT permittivity and Born charges with their ground state (24 atoms, 24 k-points, further k-points of its own for the field's response): 31 s on 16 vCPUs (AMD EPYC).", "phonopy, phonon spectrum and thermal properties from given force constants (24 atoms): 4 s on 4 vCPUs (AMD EPYC).", "phonopy, phonon density of states from given force constants (24 atoms): 2 s on 4 vCPUs (AMD EPYC).", "phonopy, phonon dispersion from given force constants (24 atoms): 2 s on 4 vCPUs (AMD EPYC).", "Together these used 20 vCPU-hours."]}}